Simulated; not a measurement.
{"material": "amorphous Nb₀.₉B₀.₁O₂.₄ on SiGe", "family": "amorphous insulators on silicon, germanium and other cubic channels", "design": {"channel": "SiGe", "host": "Nb", "guest": "B", "share": 0.1, "nitrogen": 0}, "what": "one periodic stack of amorphous Nb₀.₉B₀.₁O₂.₄ and SiGe(001), with two interfaces", "formula": "Nb31B3Ge44O98Si44", "method": "A stack is periodic, with two abrupt interfaces on SiGe(001), and has no native oxide, interlayer, hydrogen or fixed charge. The insulator has just enough extra anions to take the electrons of the faces' cut bonds. The channel is an unstrained, ordered cell of eight atoms, and not a random alloy. The insulator was melted and quenched between the faces by the learned potential PET-MAD, with every mass set to 25 u, under restraints that keep the channel whole, its back bonds free of anions, the anions apart and the film unpolarised. Then r²SCAN relaxed it for up to about eight steps at one k-point, with the channel's inner planes held, and lined up the two sides by the potentials at their atoms. The insulator's edges are medians over 6 cells of the glass alone, which PET-MAD quenched and r²SCAN relaxed. They are from PBE0 with 1/ε∞ of exact exchange, in one snapshot of PET-MAD's zero-point and 300 K vibrations. The channel's edges are HSE06's at r²SCAN's lattice, with the valence edge raised as spin–orbit coupling raises r²SCAN's. The code is our DFT code, but for the channel's lattice and spin–orbit shift and the glass's ε∞, which are VASP's.", "check_against_measurements": {"summary": "This method failed its check, against internal photoemission from one group on 12 channels and photoemission from seven groups on silicon. Between channels, a change in the insulator's conduction edge over the channel's valence edge was 0.68 eV off (root mean square), where 0.5 was allowed and predicting no change gives 0.70. A change of insulator was 0.69 eV off for electrons, against 0.64, and 0.87 for holes, against 0.92. Without silica, both were about twice as far off as predicting no change. Against internal photoemission, the conduction edges of insulators other than silica lay 0.5 eV too low on silicon, on average, and 0.5 eV too high on germanium. Barriers for holes were 0.7 eV too high on average, and Al₂O₃'s and HfO₂'s on silicon 0.9 to 2.3 eV too high. Nine of the alloy channels weren't compared, SiGe among them. The channel's gap, which the barrier for electrons subtracts, is unchecked, as are the density, the permittivity and the bonds.", "properties": {}}, "caveats": ["The potential feels no long-range field, and it sets where the ions near the interface end up, and so the interface's dipole. Melting eight pairs again in r²SCAN moved their mean barriers by up to 0.7 eV, and the standard errors leave that out.", "A stack has a gap if r²SCAN gives it over 0.3 eV at its one k-point. The others are averaged in, and the mean is unsound if they are the majority.", "By our own rule, a cell is partly crystallised if its cations' strongest Bragg peak is over half a perfect crystal's. Glassy ones have 0.15 to 0.4 of it, and some lie between.", "The hybrid's gaps of these glasses can miss those of real films by about 2 eV either way. Silica's is 9.9 eV against a measured 8.9 (Afanas'ev and Stesmans, 2000)."], "this_stack": {"electron_barrier_ev": null, "hole_barrier_ev": null, "r2scan_gap_at_one_k_point_ev": 0.258}, "mean_of_all_stacks": {"electron_barrier_ev": null, "hole_barrier_ev": null, "percent_with_a_gap": 40.0}, "partly_crystallised": false, "strongest_bragg_peak_of_the_cations": 0.255, "mean_atom_of_the_channel_faces": {"bonds_to_insulator_anions": 2.188, "bonds_to_insulator_cations": 0.0, "bonds_along_the_face": 0.0, "share_with_under_four_bonds": 0.0}, "largest_force_left_ev_angstrom": 0.049, "quench_ps": 13.8, "structure_from_learned_potential": {"lattice_angstrom": [[11.106, 0.0, 0.0], [0.0, 11.106, 0.0], [0.0, 0.0, 33.623]], "sites_fractional": [["Si", 0.0849, 0.0081, 0.4385], ["Ge", 0.2251, 0.241, 0.4087], ["Si", 0.0577, 0.5489, 0.4107], ["Ge", 0.2672, 0.7502, 0.3954], ["Si", 0.4646, 0.9584, 0.4124], ["Ge", 0.7555, 0.2433, 0.4051], ["Si", 0.544, 0.499, 0.4288], ["Ge", 0.7163, 0.7291, 0.4058], ["Si", 0.1211, 0.3864, 0.3689], ["Ge", 0.3771, 0.1196, 0.3732], ["Si", 0.1157, 0.891, 0.3752], ["Ge", 0.402, 0.601, 0.3691], ["Si", 0.6153, 0.3803, 0.3725], ["Ge", 0.8999, 0.0987, 0.3755], ["Si", 0.6109, 0.8783, 0.3679], ["Ge", 0.8851, 0.6246, 0.3731], ["Si", 0.9976, 0.2487, 0.3317], ["Ge", 0.2439, 0.0035, 0.3307], ["Si", 0.0021, 0.7574, 0.332], ["Ge", 0.2517, 0.503, 0.3284], ["Si", 0.5002, 0.2489, 0.3317], ["Ge", 0.7483, 0.0053, 0.3312], ["Si", 0.5005, 0.7458, 0.3281], ["Ge", 0.7488, 0.5007, 0.3314], ["Si", 0.1223, 0.125, 0.289], ["Ge", 0.3778, 0.375, 0.289], ["Si", 0.1223, 0.625, 0.289], ["Ge", 0.3778, 0.875, 0.289], ["Si", 0.6223, 0.125, 0.289], ["Ge", 0.8778, 0.375, 0.289], ["Si", 0.6223, 0.625, 0.289], ["Ge", 0.8778, 0.875, 0.289], ["Si", 0.0027, 0.0, 0.2477], ["Ge", 0.2472, 0.25, 0.2477], ["Si", 0.0027, 0.5, 0.2477], ["Ge", 0.2472, 0.75, 0.2477], ["Si", 0.5027, 0.0, 0.2477], ["Ge", 0.7472, 0.25, 0.2477], ["Si", 0.5027, 0.5, 0.2477], ["Ge", 0.7472, 0.75, 0.2477], ["Si", 0.1223, 0.375, 0.2064], ["Ge", 0.3778, 0.125, 0.2064], ["Si", 0.1223, 0.875, 0.2064], ["Ge", 0.3778, 0.625, 0.2064], ["Si", 0.6223, 0.375, 0.2064], ["Ge", 0.8778, 0.125, 0.2064], ["Si", 0.6223, 0.875, 0.2064], ["Ge", 0.8778, 0.625, 0.2064], ["Si", 0.0027, 0.25, 0.1652], ["Ge", 0.2472, 0.0, 0.1652], ["Si", 0.0027, 0.75, 0.1652], ["Ge", 0.2472, 0.5, 0.1652], ["Si", 0.5027, 0.25, 0.1652], ["Ge", 0.7472, 0.0, 0.1652], ["Si", 0.5027, 0.75, 0.1652], ["Ge", 0.7472, 0.5, 0.1652], ["Si", 0.1223, 0.125, 0.1239], ["Ge", 0.3778, 0.375, 0.1239], ["Si", 0.1223, 0.625, 0.1239], ["Ge", 0.3778, 0.875, 0.1239], ["Si", 0.6223, 0.125, 0.1239], ["Ge", 0.8778, 0.375, 0.1239], ["Si", 0.6223, 0.625, 0.1239], ["Ge", 0.8778, 0.875, 0.1239], ["Si", 0.0002, 0.0005, 0.0829], ["Ge", 0.2499, 0.2496, 0.0826], ["Si", 0.9971, 0.5028, 0.0829], ["Ge", 0.2471, 0.7501, 0.0815], ["Si", 0.4991, 0.9964, 0.0809], ["Ge", 0.7463, 0.2531, 0.0832], ["Si", 0.4955, 0.5047, 0.0819], ["Ge", 0.7452, 0.7516, 0.081], ["Si", 0.122, 0.379, 0.0444], ["Ge", 0.3749, 0.1219, 0.0396], ["Si", 0.1132, 0.8732, 0.0411], ["Ge", 0.389, 0.6438, 0.0379], ["Si", 0.6145, 0.3724, 0.0429], ["Ge", 0.8844, 0.135, 0.0432], ["Si", 0.6105, 0.8647, 0.0378], ["Ge", 0.8751, 0.626, 0.0396], ["Si", 0.028, 0.2389, 0.0023], ["Ge", 0.22, 0.0171, 0.9996], ["Si", 0.0154, 0.7326, 0.9983], ["Ge", 0.2252, 0.5286, 0.0036], ["Si", 0.5138, 0.2349, 0.0005], ["Ge", 0.7265, 0.0274, 0.0085], ["Si", 0.5776, 0.7441, 0.9778], ["Ge", 0.7235, 0.5116, 0.0013], ["Nb", 0.379, 0.8804, 0.9188], ["O", 0.8538, 0.8484, 0.5322], ["Nb", 0.5623, 0.333, 0.8568], ["O", 0.9264, 0.4971, 0.8924], ["Nb", 0.0627, 0.4055, 0.6915], ["O", 0.4599, 0.4228, 0.8909], ["O", 0.4586, 0.8433, 0.7992], ["O", 0.4186, 0.84, 0.7209], ["O", 0.811, 0.8715, 0.6953], ["O", 0.0898, 0.2224, 0.5862], ["O", 0.4024, 0.9628, 0.6093], ["Nb", 0.6892, 0.5124, 0.7728], ["O", 0.9729, 0.5155, 0.6621], ["Nb", 0.7151, 0.7803, 0.5058], ["O", 0.9456, 0.7951, 0.961], ["O", 0.0169, 0.5012, 0.4544], ["O", 0.2129, 0.9643, 0.7226], ["O", 0.6341, 0.1867, 0.6913], ["Nb", 0.9155, 0.0024, 0.5223], ["O", 0.0893, 0.5969, 0.8444], ["O", 0.1165, 0.6359, 0.9842], ["Nb", 0.3094, 0.3224, 0.6484], ["O", 0.4967, 0.4344, 0.5342], ["O", 0.9874, 0.4905, 0.5821], ["Nb", 0.6487, 0.0721, 0.9187], ["O", 0.5984, 0.6346, 0.4257], ["B", 0.5322, 0.8539, 0.7079], ["O", 0.4513, 0.295, 0.9619], ["O", 0.591, 0.4318, 0.7319], ["O", 0.2775, 0.1829, 0.68], ["O", 0.1442, 0.112, 0.852], ["O", 0.3557, 0.221, 0.6034], ["O", 0.4835, 0.7949, 0.8797], ["O", 0.7963, 0.3355, 0.7737], ["O", 0.77, 0.4677, 0.9533], ["O", 0.2129, 0.4186, 0.614], ["O", 0.8743, 0.3078, 0.615], ["O", 0.1009, 0.144, 0.4211], ["O", 0.056, 0.0403, 0.6522], ["Nb", 0.6007, 0.092, 0.4965], ["O", 0.4474, 0.7701, 0.9573], ["O", 0.2934, 0.0369, 0.5314], ["O", 0.4654, 0.3811, 0.6556], ["O", 0.6313, 0.4407, 0.4653], ["Nb", 0.317, 0.1229, 0.8472], ["O", 0.3149, 0.0481, 0.7936], ["O", 0.2515, 0.4446, 0.9591], ["O", 0.3038, 0.2002, 0.9036], ["O", 0.239, 0.7941, 0.8886], ["O", 0.8238, 0.5688, 0.5089], ["O", 0.7468, 0.3439, 0.5105], ["O", 0.9159, 0.112, 0.815], ["O", 0.5296, 0.0204, 0.4506], ["Nb", 0.3961, 0.0772, 0.5755], ["O", 0.771, 0.9907, 0.9589], ["O", 0.9425, 0.9718, 0.8989], ["O", 0.3692, 0.8532, 0.4235], ["O", 0.4699, 0.2251, 0.4952], ["Nb", 0.3349, 0.3517, 0.9215], ["O", 0.9601, 0.3153, 0.9684], ["O", 0.0077, 0.3456, 0.5202], ["O", 0.712, 0.9517, 0.8886], ["O", 0.9037, 0.0764, 0.574], ["O", 0.619, 0.1386, 0.9856], ["Nb", 0.775, 0.5706, 0.8676], ["B", 0.7082, 0.3367, 0.469], ["B", 0.1928, 0.0046, 0.5109], ["O", 0.2312, 0.4194, 0.6919], ["O", 0.8371, 0.7263, 0.8846], ["O", 0.8229, 0.1113, 0.7404], ["Nb", 0.0067, 0.0181, 0.8507], ["O", 0.7185, 0.4891, 0.5815], ["O", 0.994, 0.386, 0.7392], ["Nb", 0.6499, 0.49, 0.5317], ["O", 0.6113, 0.6571, 0.5235], ["O", 0.9628, 0.9985, 0.4653], ["O", 0.7672, 0.2065, 0.9275], ["O", 0.0558, 0.1582, 0.7401], ["O", 0.1209, 0.1388, 0.9845], ["O", 0.6901, 0.7729, 0.9482], ["O", 0.0471, 0.259, 0.666], ["O", 0.7326, 0.4233, 0.6613], ["Nb", 0.1148, 0.3727, 0.5687], ["Nb", 0.7536, 0.7151, 0.6877], ["O", 0.3377, 0.6451, 0.8335], ["O", 0.7741, 0.6049, 0.7295], ["Nb", 0.93, 0.2461, 0.7749], ["Nb", 0.9065, 0.4362, 0.4901], ["Nb", 0.6084, 0.3496, 0.6853], ["O", 0.2641, 0.9518, 0.9536], ["O", 0.5943, 0.9586, 0.714], ["Nb", 0.8561, 0.4808, 0.6193], ["O", 0.0574, 0.8684, 0.8331], ["O", 0.7693, 0.0837, 0.505], ["Nb", 0.3258, 0.9012, 0.7652], ["O", 0.3766, 0.9924, 0.8707], ["O", 0.7646, 0.7849, 0.4536], ["O", 0.8114, 0.5543, 0.8149], ["O", 0.5936, 0.6042, 0.9901], ["O", 0.0303, 0.3373, 0.8126], ["O", 0.5987, 0.4059, 0.8097], ["O", 0.5993, 0.176, 0.8764], ["Nb", 0.3727, 0.3592, 0.4934], ["O", 0.4195, 0.2513, 0.8333], ["O", 0.5525, 0.0919, 0.5507], ["O", 0.6163, 0.6142, 0.863], ["Nb", 0.7416, 0.0437, 0.7009], ["Nb", 0.9474, 0.1526, 0.6222], ["O", 0.2217, 0.79, 0.7862], ["O", 0.2482, 0.3862, 0.5322], ["Nb", 0.1792, 0.7337, 0.8412], ["Nb", 0.1404, 0.0931, 0.6977], ["O", 0.8179, 0.0875, 0.6521], ["Nb", 0.0556, 0.4169, 0.8609], ["O", 0.7215, 0.3964, 0.879], ["O", 0.6652, 0.2233, 0.4535], ["O", 0.7944, 0.6494, 0.639], ["O", 0.0862, 0.9932, 0.531], ["O", 0.6153, 0.9058, 0.5087], ["O", 0.9807, 0.2838, 0.8881], ["Nb", 0.4892, 0.7109, 0.833], ["O", 0.5897, 0.6352, 0.786], ["O", 0.8225, 0.356, 0.4443], ["O", 0.5036, 0.9969, 0.9335], ["O", 0.5897, 0.7578, 0.6885], ["Nb", 0.8267, 0.8495, 0.9231], ["O", 0.1576, 0.6497, 0.421], ["O", 0.2621, 0.2945, 0.457], ["O", 0.1966, 0.9886, 0.4704], ["Nb", 0.8555, 0.343, 0.9236], ["O", 0.2077, 0.4033, 0.8802], ["O", 0.4176, 0.4793, 0.4538]]}, "structure_after_r2scan": {"lattice_angstrom": [[11.106, 0.0, 0.0], [0.0, 11.106, 0.0], [0.0, 0.0, 33.623]], "sites_fractional": [["Si", 0.0995, 0.9987, 0.4372], ["Ge", 0.2323, 0.2335, 0.4089], ["Si", 0.0649, 0.5412, 0.4095], ["Ge", 0.2764, 0.7421, 0.396], ["Si", 0.4726, 0.9487, 0.4121], ["Ge", 0.7721, 0.2318, 0.4039], ["Si", 0.5618, 0.4889, 0.4287], ["Ge", 0.7277, 0.7214, 0.4046], ["Si", 0.1285, 0.3792, 0.3689], ["Ge", 0.3837, 0.114, 0.3742], ["Si", 0.1285, 0.8828, 0.3756], ["Ge", 0.4091, 0.593, 0.37], ["Si", 0.6283, 0.3699, 0.3736], ["Ge", 0.9083, 0.0854, 0.3734], ["Si", 0.6172, 0.8688, 0.3679], ["Ge", 0.893, 0.6197, 0.3723], ["Si", 0.9974, 0.2474, 0.3314], ["Ge", 0.2464, 0.0026, 0.3305], ["Si", 0.0051, 0.7581, 0.3319], ["Ge", 0.2536, 0.5028, 0.3284], ["Si", 0.502, 0.2483, 0.332], ["Ge", 0.7467, 0.0033, 0.3306], ["Si", 0.4989, 0.7422, 0.3281], ["Ge", 0.7507, 0.4991, 0.3311], ["Si", 0.1223, 0.125, 0.289], ["Ge", 0.3778, 0.375, 0.289], ["Si", 0.1223, 0.625, 0.289], ["Ge", 0.3778, 0.875, 0.289], ["Si", 0.6223, 0.125, 0.289], ["Ge", 0.8778, 0.375, 0.289], ["Si", 0.6223, 0.625, 0.289], ["Ge", 0.8778, 0.875, 0.289], ["Si", 0.0027, 0.0, 0.2477], ["Ge", 0.2472, 0.25, 0.2477], ["Si", 0.0027, 0.5, 0.2477], ["Ge", 0.2472, 0.75, 0.2477], ["Si", 0.5027, 0.0, 0.2477], ["Ge", 0.7472, 0.25, 0.2477], ["Si", 0.5027, 0.5, 0.2477], ["Ge", 0.7472, 0.75, 0.2477], ["Si", 0.1223, 0.375, 0.2064], ["Ge", 0.3778, 0.125, 0.2064], ["Si", 0.1223, 0.875, 0.2064], ["Ge", 0.3778, 0.625, 0.2064], ["Si", 0.6223, 0.375, 0.2064], ["Ge", 0.8778, 0.125, 0.2064], ["Si", 0.6223, 0.875, 0.2064], ["Ge", 0.8778, 0.625, 0.2064], ["Si", 0.0027, 0.25, 0.1652], ["Ge", 0.2472, 0.0, 0.1652], ["Si", 0.0027, 0.75, 0.1652], ["Ge", 0.2472, 0.5, 0.1652], ["Si", 0.5027, 0.25, 0.1652], ["Ge", 0.7472, 0.0, 0.1652], ["Si", 0.5027, 0.75, 0.1652], ["Ge", 0.7472, 0.5, 0.1652], ["Si", 0.1223, 0.125, 0.1239], ["Ge", 0.3778, 0.375, 0.1239], ["Si", 0.1223, 0.625, 0.1239], ["Ge", 0.3778, 0.875, 0.1239], ["Si", 0.6223, 0.125, 0.1239], ["Ge", 0.8778, 0.375, 0.1239], ["Si", 0.6223, 0.625, 0.1239], ["Ge", 0.8778, 0.875, 0.1239], ["Si", 0.002, 1.0, 0.083], ["Ge", 0.2525, 0.2482, 0.0831], ["Si", 0.0008, 0.4997, 0.083], ["Ge", 0.2494, 0.7471, 0.0821], ["Si", 0.5013, 0.9948, 0.0811], ["Ge", 0.7489, 0.2518, 0.0836], ["Si", 0.4956, 0.5056, 0.0817], ["Ge", 0.7488, 0.7493, 0.0817], ["Si", 0.1303, 0.38, 0.0442], ["Ge", 0.3814, 0.1236, 0.0396], ["Si", 0.1196, 0.8732, 0.0418], ["Ge", 0.3982, 0.6517, 0.0376], ["Si", 0.6198, 0.3742, 0.0435], ["Ge", 0.8915, 0.1385, 0.0431], ["Si", 0.6177, 0.8646, 0.0384], ["Ge", 0.8817, 0.6259, 0.0399], ["Si", 0.0395, 0.2384, 0.0032], ["Ge", 0.2292, 0.0149, 0.0008], ["Si", 0.0254, 0.7311, 0.9996], ["Ge", 0.2378, 0.5302, 0.0055], ["Si", 0.5256, 0.2336, 0.0018], ["Ge", 0.7381, 0.0254, 0.0103], ["Si", 0.5898, 0.7456, 0.9797], ["Ge", 0.7326, 0.5102, 0.0023], ["Nb", 0.3942, 0.8843, 0.9198], ["O", 0.8726, 0.8335, 0.5316], ["Nb", 0.5811, 0.3361, 0.8567], ["O", 0.9438, 0.5004, 0.8927], ["Nb", 0.1, 0.3996, 0.6891], ["O", 0.4768, 0.4257, 0.8905], ["O", 0.4837, 0.8403, 0.7986], ["O", 0.4488, 0.8414, 0.7205], ["O", 0.8428, 0.8641, 0.6947], ["O", 0.1229, 0.2056, 0.5843], ["O", 0.4195, 0.9533, 0.6075], ["Nb", 0.7133, 0.5086, 0.7719], ["O", 0.0025, 0.5056, 0.6608], ["Nb", 0.7372, 0.7632, 0.5034], ["O", 0.9577, 0.7929, 0.961], ["O", 0.0299, 0.4892, 0.4538], ["O", 0.2417, 0.9596, 0.7213], ["O", 0.6637, 0.1824, 0.6929], ["Nb", 0.9335, 0.9869, 0.5206], ["O", 0.1083, 0.5978, 0.8438], ["O", 0.1254, 0.6337, 0.9852], ["Nb", 0.34, 0.3127, 0.6456], ["O", 0.5159, 0.422, 0.5355], ["O", 0.0149, 0.4908, 0.5813], ["Nb", 0.6639, 0.0754, 0.9207], ["O", 0.6168, 0.625, 0.4282], ["B", 0.5633, 0.8506, 0.7082], ["O", 0.4672, 0.2921, 0.9618], ["O", 0.6206, 0.4306, 0.7291], ["O", 0.3086, 0.1746, 0.6782], ["O", 0.1661, 0.1073, 0.8528], ["O", 0.3808, 0.2102, 0.6013], ["O", 0.5005, 0.7934, 0.8798], ["O", 0.8307, 0.3356, 0.7698], ["O", 0.7874, 0.4672, 0.9545], ["O", 0.2316, 0.405, 0.6144], ["O", 0.9133, 0.3021, 0.6124], ["O", 0.1083, 0.14, 0.4243], ["O", 0.0843, 0.0341, 0.6507], ["Nb", 0.6192, 0.0785, 0.4948], ["O", 0.4625, 0.7736, 0.9567], ["O", 0.3114, 0.0211, 0.5301], ["O", 0.4984, 0.3695, 0.6525], ["O", 0.6484, 0.4297, 0.4664], ["Nb", 0.3386, 0.126, 0.8478], ["O", 0.3392, 0.0452, 0.7938], ["O", 0.2721, 0.4486, 0.9596], ["O", 0.323, 0.2037, 0.9026], ["O", 0.2578, 0.7956, 0.8871], ["O", 0.8412, 0.5591, 0.5071], ["O", 0.7646, 0.3314, 0.5107], ["O", 0.9426, 0.1137, 0.8139], ["O", 0.538, 0.0108, 0.4509], ["Nb", 0.4156, 0.065, 0.5727], ["O", 0.7868, 0.993, 0.9599], ["O", 0.9564, 0.9701, 0.8974], ["O", 0.3786, 0.8443, 0.4249], ["O", 0.4865, 0.2132, 0.497], ["Nb", 0.3547, 0.3549, 0.9227], ["O", 0.9787, 0.314, 0.9673], ["O", 0.0229, 0.337, 0.5218], ["O", 0.7246, 0.9569, 0.8897], ["O", 0.927, 0.0673, 0.5731], ["O", 0.6309, 0.1373, 0.9867], ["Nb", 0.7957, 0.5717, 0.8675], ["B", 0.7245, 0.3241, 0.4693], ["B", 0.2091, 0.9925, 0.5095], ["O", 0.2687, 0.4095, 0.6904], ["O", 0.8459, 0.7288, 0.8847], ["O", 0.8572, 0.106, 0.7393], ["Nb", 0.0265, 0.0165, 0.8502], ["O", 0.7471, 0.4782, 0.5805], ["O", 0.035, 0.3804, 0.7375], ["Nb", 0.6672, 0.4787, 0.5312], ["O", 0.6295, 0.6442, 0.5231], ["O", 0.9782, 0.9815, 0.4649], ["O", 0.7819, 0.2099, 0.9292], ["O", 0.0883, 0.153, 0.7387], ["O", 0.1297, 0.1358, 0.9855], ["O", 0.7039, 0.7767, 0.9498], ["O", 0.0776, 0.2517, 0.6653], ["O", 0.7686, 0.4093, 0.6599], ["Nb", 0.1351, 0.3599, 0.5675], ["Nb", 0.7832, 0.7107, 0.6871], ["O", 0.3585, 0.6449, 0.8334], ["O", 0.8028, 0.6047, 0.7297], ["Nb", 0.9633, 0.2447, 0.7727], ["Nb", 0.922, 0.4242, 0.4893], ["Nb", 0.6397, 0.3431, 0.6834], ["O", 0.2772, 0.9522, 0.9538], ["O", 0.6292, 0.9528, 0.7146], ["Nb", 0.8853, 0.4801, 0.6172], ["O", 0.0764, 0.8672, 0.8321], ["O", 0.7885, 0.0713, 0.5052], ["Nb", 0.3528, 0.9011, 0.7651], ["O", 0.3992, 0.9951, 0.8708], ["O", 0.7872, 0.775, 0.4518], ["O", 0.8341, 0.5526, 0.8148], ["O", 0.6066, 0.6031, 0.9881], ["O", 0.0566, 0.3352, 0.8119], ["O", 0.63, 0.395, 0.808], ["O", 0.6127, 0.1832, 0.8787], ["Nb", 0.3911, 0.3474, 0.4928], ["O", 0.4391, 0.2545, 0.832], ["O", 0.5727, 0.0726, 0.5493], ["O", 0.6336, 0.6075, 0.8615], ["Nb", 0.7739, 0.0395, 0.7002], ["Nb", 0.9771, 0.1455, 0.6191], ["O", 0.2465, 0.7905, 0.7856], ["O", 0.2672, 0.3759, 0.5331], ["Nb", 0.199, 0.7342, 0.8401], ["Nb", 0.1699, 0.087, 0.6957], ["O", 0.8478, 0.0842, 0.6519], ["Nb", 0.0732, 0.4177, 0.8605], ["O", 0.7383, 0.3988, 0.8796], ["O", 0.6794, 0.2111, 0.4541], ["O", 0.8233, 0.6417, 0.6383], ["O", 0.104, 0.9802, 0.5304], ["O", 0.6397, 0.8911, 0.506], ["O", 0.9942, 0.2871, 0.8866], ["Nb", 0.51, 0.7097, 0.834], ["O", 0.6121, 0.6273, 0.7851], ["O", 0.8372, 0.3425, 0.4443], ["O", 0.5174, 0.9998, 0.9348], ["O", 0.6198, 0.7529, 0.6891], ["Nb", 0.8393, 0.8516, 0.9247], ["O", 0.1619, 0.6438, 0.421], ["O", 0.2803, 0.2825, 0.4575], ["O", 0.2119, 0.9796, 0.4691], ["Nb", 0.8716, 0.3455, 0.9245], ["O", 0.2221, 0.4042, 0.8812], ["O", 0.4362, 0.4683, 0.4547]]}, "definitions": "The barrier for holes is the channel's valence edge less the insulator's, and that for electrons is the insulator's conduction edge less the channel's. By our own rule, the glass's valence edge passes over one filled level for every 20 anions, which in oxides usually puts it 0.2 to 0.7 eV under the highest, and with nitrogen can put it further. Its conduction edge passes over up to as many empty levels that are spread over fewer than ten atoms.", "notes_on_the_results": {"why_null": "Most of this design's stacks have no gap, so charge can cross their interfaces and pin the line-up. The mean barriers are left null, as are those of each stack with no gap."}, "run_times": ["r²SCAN and HSE06 on the channel's crystal in our DFT code (8 atoms): 40 s on 16 vCPUs (AMD EPYC).", "melt, quench and vibrations of the glass with PET-MAD, 6 runs (102 atoms): 2,247 to 5,126 s each on 4 vCPUs (AMD EPYC).", "r²SCAN relaxation of the glass in our DFT code, 6 runs (102 atoms): 232 to 1,225 s each on 16 vCPUs (AMD EPYC, Intel Xeon).", "levels of the glass in our DFT code, once with HSE06 and twice with dielectric-dependent PBE0, 6 runs (102 atoms): 323 to 608 s each on 16 vCPUs (AMD EPYC, Intel Xeon).", "melt and quench of the insulator on the channel with PET-MAD, 10 runs (220 atoms): 597 to 1,780 s each on 16 vCPUs (AMD EPYC, Intel Xeon).", "r²SCAN relaxation of the stack in our DFT code, 10 runs (220 atoms): 299 to 1,077 s each on 16 vCPUs (AMD EPYC, Intel Xeon)."]}